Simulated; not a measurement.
{"formula": "Ca3Au8Bi", "space_group": "R3m", "property": "Bader charges", "method": {"name": "r²SCAN, with Bader's analysis of the density", "program": "our DFT code", "known_error": "In our tests on over 100 crystals, our DFT code's and VASP's mean charges of an element differed by 0.01 e in the median, and by about 0.3 e at most, in perchlorates, where our DFT code's match a calculation with all the electrons."}, "notes": ["Sites are numbered by element in the order of the structure's list, and are given only where an element's atoms differ by 0.05 e or more.", "A Bader charge is not an oxidation state: in a salt it's usually smaller, and in an alloy it also counts how the atoms share the space.", "Our own script averages the atoms' charges, and gives any maximum of the density on a bond between two like atoms of a non-metal or metalloid to those atoms.", "Electrons between the atoms, as in an electride, count as an atom's unless the density has a maximum there.", "The values leave out spin–orbit coupling."], "structure": {"cell": {"a": 5.609, "c": 28.168}, "sites": [["Ca", "3a", 0, 0, 0], ["Ca", "3a", 0, 0, 0.1291], ["Ca", "3a", 0, 0, 0.5135], ["Au", "3a", 0, 0, 0.3194], ["Au", "3a", 0, 0, 0.8184], ["Au", "9b", 0.1648, 0.8352, 0.4051], ["Au", "9b", 0.1687, 0.8313, 0.8989], ["Bi", "3a", 0, 0, 0.6341]], "relaxed_in": "r²SCAN", "starting_structure": "a calculated one from the Alexandria database"}, "values": {"mean_charges_e": {"Ca": 1.45, "Au": -0.54, "Bi": -0.05}, "charges_of_unlike_sites_e": {"Au1": -0.49, "Au2": -0.56, "Au3": -0.56, "Au4": -0.52}, "mean_basin_volumes_Å3": {"Ca": 14.0, "Au": 23.2, "Bi": 28.6}}, "ground_state": {"method": "r²SCAN", "program": "our DFT code", "energy_above_hull_meV_per_atom": 70, "magnetic_order": "none"}, "run_times": {"this_property": ["Our DFT code, r²SCAN single point with Bader charges (12 atoms, 392 k-points): 91 s on 4 vCPUs (Intel Xeon)."]}}